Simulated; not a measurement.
{"formula": "VF3", "space_group": "C2/c", "property": "electric field gradients and quadrupole couplings", "method": {"name": "r²SCAN+U (U = 1 eV on V)", "program": "dft", "known_error": "In our tests on 74 crystals, none a known magnet or with a U, 83 quadrupole couplings lay typically 10% from the measured ones, but small ones can be far off, and in four salts with nearly degenerate d orbitals Fe's Mössbauer splittings were mostly 1.6 to 3 times too large."}, "notes": ["The gradients are for atoms at rest. Vzz is the tensor's principal value of largest size. A coupling is the size of eQVzz/h, for the isotope's tabulated quadrupole moment Q (Stone, IAEA, INDC(NDS)-0833, 2021). A site's number counts its element's sites in the structure's order.", "The gradients are those of the magnetic state, whose order, uneven filling of the orbitals or slight distortion can give a site a gradient or an asymmetry that the structure's symmetry forbids. Where it makes a site's atoms differ, the largest is given. An NQR line leaves out the hyperfine field of that order, which would split it.", "The remaining notes are on the crystal's structure and ground state.", "The crystal's structure is within 0.1 Å of space group R-3c.", "In our tests on five chlorides and bromides, the gap in r²SCAN with a U was up to 1.5 eV too narrow. We have tested no fluoride, whose gap may be several eV too narrow.", "r²SCAN+U can choose the wrong magnetic order, or give one to a crystal that really has none."], "caution": "The crystal's structure or ground state is in some doubt; see the notes after the results.", "structure": {"cell": {"a": 8.758, "b": 5.115, "c": 5.327, "beta": 122.7}, "sites": [["V", "4c", 0.25, 0.25, 0], ["F", "4e", 0, 0.636, 0.25], ["F", "8f", 0.1936, 0.0658, 0.2527]], "relaxed_in": "r²SCAN+U (U = 1 eV on V)", "starting_structure": "a calculated one from the Materials Project"}, "values": {"sites": {"V": {"Vzz_1e21_V_per_m2": -8.1, "asymmetry": 0.27, "Vzz_axis": "at 89° to its shortest bond (to F)", "isotope": "51V", "quadrupole_coupling_size_MHz": 10.2, "highest_NQR_line_MHz": 2.17}, "F1": {"Vzz_1e21_V_per_m2": 10.0, "asymmetry": 0.0}, "F2": {"Vzz_1e21_V_per_m2": 9.68, "asymmetry": 0.18}}}, "ground_state": {"method": "r²SCAN+U", "program": "dft", "energy_above_hull_meV_per_atom": 0, "magnetic_order": "ferromagnetic"}, "notes_on_the_results": {"notes": ["By Löwdin's projections, V's d orbitals hold 3.04 electrons, and dxy + dx²−y² − (dxz + dyz)/2 − dz² is −0.59, with z along the axis of Vzz. These counts move charge from anions to cations, so they compare only between sites with like neighbours, and to about 0.03 electron. A positive imbalance makes Vzz more positive, but uneven p orbitals, which aren't counted, often outweigh it.", "The remaining notes are on the crystal's structure and ground state.", "The electrons with a U may settle in several states, and this is the lowest that a search found in this cell."]}, "run_times": {"this_property": ["r²SCAN+U single point with electric field gradients (8 atoms, 384 k-points, spin-polarised): 14 s on 16 vCPUs (AMD EPYC).", "r²SCAN+U single point (8 atoms, 384 k-points, spin-polarised): 14 s on 16 vCPUs (AMD EPYC).", "Together these used 7.5 vCPU-minutes."]}}